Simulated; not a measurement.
{"formula": "CaSiN2", "space_group": "I-42d", "property": "dielectric response", "method": {"name": "r²SCAN perturbation theory, at 0 K", "program": "dft", "known_error": "In our tests against measurements, in r²SCAN, electronic permittivities of main-group and closed-shell compounds were typically 4% too high (65 crystals), and static ones under 20 were 4% off (85, mostly measured at room temperature)."}, "notes": ["The indices and the reflectance, at normal incidence, hold well below the gap and above the vibrations, and the polarisability is by Clausius and Mossotti's relation. A single permittivity is a mean over directions, and the single index and the reflectance follow from the mean electronic permittivity. The principal indices are listed lowest first, and the birefringence is their spread.", "Tensors have x along a and y in the plane of a and b, and a Born tensor is that of the atom at its site's listed position, with a row for each direction of the field.", "The listed frequencies are harmonic, at Γ and transverse, with each degenerate set given once. Stability away from Γ wasn't calculated.", "The static permittivity is for a cell that keeps its shape, so it leaves out any part from a piezoelectric strain.", "The remaining notes are on the crystal's structure and ground state.", "The gap in r²SCAN is typically 20 to 30% too narrow, by our tests."], "structure": {"cell": {"a": 5.23, "c": 7.008}, "sites": [["Ca", "4a", 0, 0, 0], ["Si", "4b", 0, 0, 0.5], ["N", "8d", 0.3534, 0.25, 0.125]], "relaxed_in": "r²SCAN", "starting_structure": "a calculated one from the Open Quantum Materials Database"}, "values": {"static_permittivity": 14.4, "electronic_permittivity": 4.64, "ionic_permittivity": 9.74, "refractive_index": 2.15, "principal_refractive_indices": [2.134, 2.165, 2.165], "birefringence": 0.032, "reflectance_below_the_gap": 0.134, "electronic_polarisability_Å3_per_formula_unit": 6.27, "static_permittivity_tensor": [[11.2, 0, 0], [0, 11.2, 0], [0, 0, 20.8]], "electronic_permittivity_tensor": [[4.69, 0, 0], [0, 4.69, 0], [0, 0, 4.55]], "born_charges_e": [{"site": "Ca", "mean": 2.36, "tensor": [[2.37, -0.06, 0], [0.06, 2.37, 0], [0, 0, 2.34]]}, {"site": "Si", "mean": 3.12, "tensor": [[3.33, -0.19, 0], [0.19, 3.33, 0], [0, 0, 2.68]]}, {"site": "N", "mean": -2.74, "tensor": [[-2.5, 0, 0], [0, -3.2, 0.44], [0, 0.66, -2.51]]}], "infrared_active_frequencies_cm-1": [156, 250, 274, 309, 514, 525, 695, 849, 904], "permittivity_that_each_adds": [4.6, 1.68, 0.54, 0.14, 0.53, 0.49, 0.94, 0.29, 0.54], "other_optical_frequencies_cm-1": [201, 388, 534, 553, 665, 925], "highest_polar_longitudinal_frequency_cm-1": 1020}, "ground_state": {"method": "r²SCAN", "program": "dft", "energy_above_hull_meV_per_atom": 17, "magnetic_order": "none"}, "notes_on_the_results": {"notes": ["Of the 9.74 that the ions add to the mean permittivity, 4.60 comes from the vibration at 156 cm⁻¹ (kinetic energy 58% Ca, 28% N and 15% Si), 1.68 from that at 250 cm⁻¹ (53% N and 40% Ca) and 0.94 from that at 695 cm⁻¹ (57% Si and 43% N). The polar vibrations' mean frequency, weighted by what each adds and taken over inverse squares, is 205 cm⁻¹.", "The lowest optical vibration's kinetic energy is 58% Ca, 28% N and 15% Si, and the highest one's 100% N.", "The remaining notes are on the crystal's structure and ground state.", "The crystal lies 17 meV per atom above another structure of this formula, one from our own calculations in space group P2_12_12_1."]}, "run_times": {"this_property": ["r²SCAN DFPT Γ-point phonons, permittivity and Born charges with their ground state (8 atoms, 5×5×5 k-mesh, further k-points of its own for the field's response): 36 s on 4 vCPUs (Intel Xeon)."]}}